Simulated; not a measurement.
{"formula": "Ni3Se2", "space_group": "R32", "property": "surface energy and work function", "of": {"face": "(0 1 -1 2)", "terminations": ["half a plane of Ni, with Ni at 0.73 Å and Se at 1.43 Å beneath it as cut", "half a plane of Ni, with Ni at 0.73 Å and Se at 1.43 Å beneath it as cut"]}, "method": {"name": "r²SCAN on a slab", "program": "dft", "known_error": "In our r²SCAN tests, work functions were 0.2 eV too low on average and up to 0.7 (37 faces of 16 crystals), and five elements' mean surface energies within 21% of measurement; compounds' are untested."}, "notes": ["The slab has no spin, so any moment that Ni would take up at the face is left out.", "The surface stress is rough: in our test on one face of a metal, it went from 0.8 to 1.9 N/m with the mesh and the thickness.", "The cut leaves half of one plane on each side, and a face that ends in a whole plane can have very different values.", "The slab's two sides end in the same planes, but their atoms may lie differently, so its energy and stress are their means, and any pair of numbers has one for each.", "The slab is bare and stoichiometric. A learned potential (PET-OMat) chose its cut and starting positions, from which r²SCAN relaxed it, with its middle held. A reconstruction may have been missed, and no other thickness was tried."], "caution": "Some of these results are doubtful; see the notes after them.", "structure": {"cell": {"a": 5.978, "c": 7.202}, "sites": [["Ni", "9d", 0.2473, 0, 0], ["Se", "6c", 0, 0, 0.2575]], "relaxed_in": "r²SCAN", "starting_structure": "a measured one from the Crystallography Open Database", "slab": {"atoms": 50, "thickness_A": 14.8, "surface_cell": {"a": 4.2, "b": 11.96, "gamma": 90.0}}}, "values": {"mean_surface_energy_J_per_m2": 0.6, "work_function_eV": [4.91, 4.91], "mean_tensile_surface_stress_averaged_over_directions_N_per_m": 0.5, "outer_atoms_move_out_from_slab_middle_A": [{"Ni": -1.89}, {"Ni": -1.89}]}, "ground_state": {"method": "r²SCAN", "program": "dft", "energy_above_hull_meV_per_atom": 0, "magnetic_order": "none"}, "notes_on_the_results": {"notes": ["Relaxing forms new Ni–Se bonds of 2.28 Å in place of severed ones.", "It moves Ni atoms by up to 2.4 Å, so the values are of a face that has rearranged, and may no longer end as it was cut.", "The cut breaks 15.9 Ni–Ni (2.56 Å) and 15.9 Ni–Se (2.36 to 2.37 Å) bonds per nm², for the two new faces together."]}, "run_times": {"this_property": ["The learned potential PET-OMat, first guess at the structure, which DFT may not use (5 atoms): 8 s on 4 vCPUs (Intel Xeon).", "The learned potential PET-OMat, screening and relaxations of candidate slabs, 3 runs (at most 112 atoms): from 24 s (1 face) to 2.8 min (12 faces) on 16 vCPUs, summing to 4.3 min.", "r²SCAN relaxation in a fixed cell, 4 runs (cell with vacuum): from 32 s (20 atoms, 81 k-points, 4 steps) to 3.0 min (50 atoms, 36 k-points, 5 steps) on 16 vCPUs (AMD EPYC), summing to 7.3 min.", "r²SCAN single point, 6 runs: from 46 s (20 atoms, 169 k-points, cell with vacuum) to 3.5 min (50 atoms, 65 k-points, cell with vacuum) on 16 vCPUs (AMD EPYC), summing to 11 min.", "r²SCAN single point, 2 runs (5 atoms): 82 s (2,704 k-points) and 1.9 min (2,860 k-points) on 4 vCPUs (AMD EPYC).", "Together these used 6.3 vCPU-hours.", "These runs were for 4 cuts of its faces together."]}}